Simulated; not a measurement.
{"formula": "Sr2SiO4", "space_group": "P2_1/c", "property": "point defect", "of": {"defect": "Cl on O's site", "site": ["O", "4e", 0.2908, 0.0042, 0.5699]}, "method": {"name": "DD-RSH-CAM supercell at one k-point, with the atoms relaxed from where r²SCAN left them after a search in PBEsol, and corrected for its size, with r²SCAN's changes of energy in a larger supercell of 252 atoms", "program": "VASP 6.6.1, with our DFT code for the band gap and the permittivities, and pydefect 0.10.1 for the correction", "known_error": "Seventeen donors' levels were 0.19 eV from measured ones on average, but the six deeper than 0.1 eV were 0.4 off and the worst 1.7; those tests had no larger supercell and no relaxation in the hybrid."}, "notes": ["Only the nearest neighbours are listed, so longer bonds may be left out. An element's sites are numbered in the order in which the structure lists them.", "In our tests on nine oxides of Zn, Cd or main-group metals, DD-RSH-CAM's gap was always wider than the measured one, by 0.7 eV on average. So this gap may be too wide, and levels may lie nearer one edge or both than is given.", "The remaining notes are on the crystal's structure and ground state.", "The gap in r²SCAN is typically 20 to 30% too narrow, by our tests."], "caution": "Some of these results are doubtful; see the notes after them.", "structure": {"cell": {"a": 5.672, "b": 7.089, "c": 11.007, "beta": 117.84}, "sites": [["Sr", "4e", 0.0296, 0.0004, 0.3026], ["Sr", "4e", 0.3135, 0.1579, 0.0767], ["Si", "4e", 0.3394, 0.7212, 0.0812], ["O", "4e", 0.155, 0.6773, 0.6411], ["O", "4e", 0.2428, 0.6817, 0.4291], ["O", "4e", 0.2908, 0.0042, 0.5699], ["O", "4e", 0.3459, 0.2307, 0.8222]], "relaxed_in": "r²SCAN", "starting_structure": "a calculated one from the Materials Project"}, "values": {"host_band_gap_eV": 8.29, "stable_charges": [1, -1], "transition_levels": [{"charges": "+1/-1", "above_valence_band_eV": 6.63, "below_conduction_band_eV": 1.65}]}, "ground_state": {"method": "r²SCAN", "program": "our DFT code", "energy_above_hull_meV_per_atom": 0, "magnetic_order": "none"}, "notes_on_the_results": {"notes": ["Charges from +1 to −1 were calculated, in a supercell of 112 atoms whose images lie 12.1 Å apart. There, at one mean-value k-point, away from Γ, VASP relaxed 38 defect structures with PBEsol, and then, with r²SCAN, the best at each charge that the defect held. A relaxation stops, often at its first step in the second functional, once it is predicted to gain under 4 meV more in the first or 8 meV in the second, and that gain is counted. One that runs out of steps may have up to 50 meV left. The size correction (after Kumagai and Oba) uses a static permittivity of 9.8 to 14.8 by axis. Each of three sites of O had its own search through the charges. The numbers here are for the site O3, on which the defect costs least in r²SCAN, to within 0.05 eV, at a charge of 0. Of the four sites that O has, only three were calculated.", "VASP then relaxed the perfect cell and four of the defect's structures in DD-RSH-CAM, on the same lattice. The perfect cell's atoms moved by up to 0.06 Å, which gained 0.47 eV, and the defect's structures were given the same moves beforehand. The valence-band top is the perfect cell's highest level, moved by r²SCAN's step from its k-point to the true top. The gap of 8.29 eV is DD-RSH-CAM's by our DFT code on r²SCAN's structure, less the 0.02 eV by which relaxing narrowed it at the cell's k-point. DD-RSH-CAM's share of exact exchange falls from 100% at short range to 33% at long range, which is the inverse of the crystal's electronic permittivity, and is half way between at 0.3 Å.", "With r²SCAN, VASP also relaxed the states that are stable or nearly so in a larger supercell, of 252 atoms whose images lie 15.3 Å apart, and corrected them likewise. That changed their energies by −0.10 eV at +1, −0.14 eV at 0 and −0.11 eV at −1. DD-RSH-CAM wasn't run in that cell, and its energies at those charges are given the same changes.", "As the Fermi level rises through the gap, the defect's charge goes from +1 to −1. (+1/−1) lies 6.63 eV above the valence-band top and 1.65 eV below the conduction-band bottom. It takes more than one electron at once (negative U), and there the charge 0 lies 0.30 eV higher.", "Counting from the valence-band top, the study from r²SCAN's energies, in HSE06's gap of 6.3 eV, has (+1/0) at 4.87 eV; (0/−1) unsettled at 5.76 eV. That puts (+1/0) 1.46 eV below HSE06's conduction-band bottom. That study's energy at a charge of 0 isn't plain r²SCAN's, whose self-interaction tends to spread a carrier. The trapped electron's energy is taken from its orbital, as calculated in the same structure without that carrier. Not all of that study's levels are settled.", "At a charge of +1, it has 1 Si at 2.07 Å and 2 Sr at 2.66 to 3.02 Å, where O had 1 Si at 1.60 Å and 2 Sr at 2.39 to 2.59 Å, and lies 0.4 Å off the site. At a charge of −1, it has 3 Sr at 2.59 to 2.96 Å, 1 Si at 2.63 Å and 3 O at 2.80 to 2.91 Å, where O had 1 Si at 1.60 Å, 2 Sr at 2.39 to 2.76 Å and 1 O at 2.64 Å, and lies 0.8 Å off the site, and one O atom has moved 1.1 Å away from the defect's site.", "The defect's own relaxation in DD-RSH-CAM gained 0.06 eV at +1, 0.06 eV at 0 and 0.11 eV at −1. With self-interaction taken out, the study in r²SCAN traps an electron 1.46 eV from the conduction-band bottom, at a charge of 0. Methods can differ by half an eV or more on such a carrier, even on one structure.", "The following capture's numbers are only for information, and aren't settled, since one of its two states isn't counted as stable. At a charge of −1 the defect can capture a hole from the valence-band top, which frees 6.33 eV. The atoms then move, by 5.3 amu^½ Å in mass-weighted distance, and give 1.78 eV to phonons, so the emission peaks at 4.55 eV. Of that relaxation, 0.42 eV is the correction for the cell's size, mostly for the ions' polarisation beyond it. The motion and its forces are only those within the cell. By the forces that set off that motion, the phonons' mean energy is 63 meV, and so the Huang–Rhys factor is 28. That makes the band 0.79 eV wide at half its height in the cold, and 0.86 eV at 300 K. The two states' parabolas cross 2.9 eV up, which is the classical barrier to capture without light. Any error in DD-RSH-CAM's gap passes into these energies. This capture is at the level (0/−1), 6.33 eV above the valence-band top and 1.95 eV below the conduction-band bottom. That isn't among the levels above, since the state at a charge of 0 misses being stable by 0.30 eV where it comes nearest. In that state, with one unpaired electron and 75% of the atoms' spin on one Si, one O and one Cl, it has 2 Si at 2.36 to 3.30 Å, 5 Sr at 2.63 to 3.30 Å and 2 O at 2.75 to 2.79 Å, where O had 1 Si at 1.60 Å, 3 Sr at 2.39 to 2.76 Å and 1 O at 2.64 Å, and lies 0.7 Å off the site.", "The levels on the other sites are only for information, and are from r²SCAN's energies in the first supercell, counted from HSE06's valence-band top. On O1 it costs 0.17 eV less in mid-gap, and has (+1/−1) at 5.19 eV. On O4 it costs 0.01 eV less in mid-gap, and has (+1/−1) at 5.21 eV."]}, "run_times": {"this_property": ["Our DFT code, r²SCAN DFPT permittivity and Born charges with their ground state (28 atoms, 24 k-points, further k-points of its own for the field's response): 14 s on 16 vCPUs (AMD EPYC).", "Our DFT code, RPA@r²SCAN dielectric matrix at one q-point with its ground state (28 atoms, 2 k-points, 1,633 empty bands, 150 eV screening cutoff): 58 s on 16 vCPUs (AMD EPYC).", "Our DFT code, DD-RSH-CAM single point (28 atoms, 18 k-points): 85 s on 16 vCPUs (AMD EPYC).", "Our DFT code, DD-RSH-CAM's screened stand-in single point with band energies (28 atoms, 18 k-points, bands at 6 k-points): 3.3 min on 16 vCPUs (AMD EPYC).", "Our DFT code, r²SCAN single point (28 atoms, 24 k-points): 17 s on 4 vCPUs (AMD EPYC).", "Our DFT code, HSE06 single point with band energies (28 atoms, 18 k-points, bands at 6 k-points): 2.5 min on 16 vCPUs (AMD EPYC).", "Our DFT code, r²SCAN single point with band energies (28 atoms, 48 k-points, bands at 4 k-points): 12 s on 16 vCPUs (AMD EPYC).", "Our DFT code, r²SCAN DFPT Γ-point phonons, permittivity and Born charges with their ground state (28 atoms, 24 k-points, further k-points of its own for the field's response): 69 s on 16 vCPUs (AMD EPYC).", "pydefect, finite-size charge corrections, 46 runs: 2 to 5 s each on 4 vCPUs, summing to 1.8 min.", "Its runs, timed or not, include those on the perfect crystal, and the semilocal search for the defect's structures."]}}